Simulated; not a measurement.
{"step": "MoOCl4* → MoOCl3* + Cl*", "covered_by": "B*, 18 in the cell, or 16.2 a nm²", "face": "Mo(321)", "about": "Part of a network of reactions for the thermal atomic layer deposition of Mo on itself. The slab was cut from the crystal at rev-vdW-DF2's lattice (a = 3.149 Å), and is 8.2 Å thick, with its lowest 45% of atoms held. It has narrow (110) terraces, between close-packed steps. In rev-vdW-DF2's tests of this slab with Cl, CO and an adatom, a finer k-mesh than the energies' moved an energy of adsorption by up to 0.02 eV (0.9%), a wider cell (where the site was the same) by 0.010 eV (0.5%), and more held layers by 0.007 eV (0.4%), where the percentages are of those energies' mean size.", "method": "Plane-wave PAW DFT in our DFT code. rev-vdW-DF2 made the structures and vibrations, from starts that learned potentials proposed, and r²SCAN+rVV10, optB88-vdW and RPBE are single points on those structures. optB88-vdW is close kin to rev-vdW-DF2, so their agreement shows little. RPBE has no dispersion, so it binds large fragments too weakly, to the slab and to each other. A star marks what is adsorbed. Energies are electronic, with no zero-point energy unless they say so. PET-MAD ran with D3 dispersion. The slab is Mo66, with its lowest 30 atoms held, in a cell of 1.11 nm² by 27.5 Å, with a dipole correction. Its k-mesh is 2×2 shifted for structures and 3×3 for energies, which are extrapolated from a Gaussian smearing of 0.2 eV. Each energy had a search for lower electronic states. rev-vdW-DF2's also tested for a magnet, and the other methods have spin only where it found one. In a bond or a structure the slab's atoms are marked (s) and the layer's (l), and z is from the slab's highest atom under the layer alone. Atoms count as bonded within 1.22 times the sum of their covalent radii plus 0.1 Å, and hollows of different stacking aren't told apart. Wavenumbers are with the slab held still, so by the reduced mass the stretch of a bond to one of its atoms is too low, by up to about half where that atom is much the lighter. The layer is held still too, so the stretch of a heavy atom's bond to one of its light atoms can be several times too low. The layer serves as the surface. Its atoms stay near their places in the lowest arrangement found in which all touch the slab, and none of the slab's moves by over about 1.8 Å. Each energy is taken against that layer alone. Whatever the equation names is added to the whole layer. Whether such a layer would form, or last at a process's temperature, isn't tested here. Each reactant and product is at its lowest found, in a cell of its own with the whole layer.", "the_layer_alone_in_rev-vdW-DF2": {"copies_by_their_bonds": {"B to 3 Mo": 10, "B to 4 Mo": 6, "B to 5 Mo": 2}, "contacts_of_bonding_length_between_copies": {"B–B": 26}, "it_rebuilds_the_face": "It moves atoms of the slab by up to about 1.2 Å."}, "search": "The learned potential PET-MAD began 18 scans and 40 guesses with the bonds half made, and refined the lowest. DFT tried 1 of its lowest paths, and a lower one may exist. Moves between sites are taken to be faster than the step.", "known_errors": ["Against 15 barriers of small molecules on Ru, Rh, Ir and NiAl, derived from measurements (three are those of functionals that match molecular beams, one of them RPBE), the mean absolute error was 0.41 eV (46% of the mean size) in rev-vdW-DF2, 0.50 (55%) in r²SCAN+rVV10, 0.35 (39%) in optB88-vdW and 0.16 (18%) in RPBE. On average rev-vdW-DF2 put the 7 from the gas 0.56 eV (77%) too low, the 5 splittings on the surface 0.29 eV (31%) too low and the 3 recombinations 0.28 eV (22%) too high. In rev-vdW-DF2, 29 differences between them of over 0.2 eV (0.87 on average) were 58% off, and 86% had the right sign. So rev-vdW-DF2 missed our pass mark (0.2 eV and 25%, with differences under 50% off and 85% right in sign). RPBE met it. Trends between faces are barely tested. No measured case had a halogen, a precursor or a large ligand, or was on Mo or a silicide.", "In all 26 whole reactions that were checked against tabulated enthalpies (of metal halides, carbonyls and RuO₄), all four methods put the way from the gaseous precursor to the film too far uphill, by a mean 1.6 to 1.9 eV a molecule (47% to 57% of the mean size). Their spread doesn't show this error, and how it's shared among the steps is unknown.", "That check is of clean faces. Among spectators only two values were checked, water's binding among O on Ru and CO's barrier to burning among O on Rh (with 0.44 of a layer, against the measured 0.5), and the mean absolute error was 0.18 eV (20% of the mean size) in rev-vdW-DF2, 0.33 (37%) in r²SCAN+rVV10, 0.18 (21%) in optB88-vdW and 0.27 (30%) in RPBE. These are too few for a pass.", "A lower arrangement may exist. A fragment that is no step's reactant has seldom had such a start.", "Of 161 random states and tops on covered faces, a search twice as long from another seed found one lower by over 0.1 eV for 29 (18%), by 1.12 eV at most, and only a higher one for 25. It found one for 1 of the 2 that had none.", "In 14 random cases with no spin in the narrower cells, VASP's r²SCAN+rVV10 gave the saddles' heights over their two ends within 0.008 eV of this program's on average (1.0% of their mean size), and 0.04 eV at worst."], "outcome": "The top is a saddle that was converged on DFT's forces, with a negative curvature along its mode. DFT relaxations from its two sides gave the structures before and after it. Those could stop at 0.05 eV/Å, so either may be a shelf and no true minimum.", "top_above_the_reactants_eV": {"covered": {"rev-vdW-DF2": 0.0, "r²SCAN+rVV10": 0.0, "optB88-vdW": 0.0, "RPBE": -0.03, "range": "0.03 eV, of values near zero (0.00 eV without RPBE)"}, "clean": {"rev-vdW-DF2": 0.08, "r²SCAN+rVV10": 0.06, "optB88-vdW": 0.08, "RPBE": 0.05}}, "top_above_the_free_molecule_eV": {"covered": {"rev-vdW-DF2": -3.85, "r²SCAN+rVV10": -4.0, "optB88-vdW": -3.85, "RPBE": -2.07, "range": "1.93 eV, 56% of their mean size (0.15 eV without RPBE)", "signs": "agree"}, "clean": {"rev-vdW-DF2": -6.79, "r²SCAN+rVV10": -7.53, "optB88-vdW": -6.72, "RPBE": -4.6}}, "rise_of_the_top_from_the_clean_face_eV": {"rev-vdW-DF2": 2.94, "r²SCAN+rVV10": 3.54, "optB88-vdW": 2.86, "RPBE": 2.53, "range": "1.01 eV, 34% of their mean size (0.68 eV without RPBE)", "signs": "agree"}, "rates": {"about": "By transition-state theory, at kT/h over the highest in free energy of the top and the two sides, with no tunnelling, diffusion or count of equivalent paths. Where two fragments meet, a constant is per site, and is to be multiplied by both coverages. The adsorbate's atoms vibrate harmonically on a rigid slab, with imaginary modes and those under 50 cm⁻¹ raised to that, which understates the entropy of what is loosely bound. They leave out the layer's own vibrations and the entropy of its arrangements. The products apart have no energy here, so no rise to them is counted.", "°C": [200, 300, 400], "forward": {"rev-vdW-DF2_zero_point_change_to_the_top_eV": 0.0, "rev-vdW-DF2_prefactor_over_the_top_at_300_°C_per_s": "2.6e+12", "log10_rate_constant_per_s": {"rev-vdW-DF2": [12.4, 12.4, 12.4], "r²SCAN+rVV10": [12.4, 12.4, 12.4], "optB88-vdW": [12.5, 12.5, 12.5], "RPBE": [12.8, 12.7, 12.7], "range": [0.4, 0.3, 0.3], "range_without_RPBE": [0.1, 0.1, 0.1]}}, "from_the_gas": {"about": "Of an ideal gas that is trapped at every collision, and then either leaves or takes this step, on 15 sites a nm².", "collisions_per_site_and_s_at_10_Pa": [5100.0, 4600.0, 4300.0], "log10_chance_per_collision": {"rev-vdW-DF2": [0.0, 0.0, 0.0], "r²SCAN+rVV10": [0.0, 0.0, 0.0], "optB88-vdW": [0.0, 0.0, 0.0], "RPBE": [0.0, 0.0, 0.0], "range": [0.0, 0.0, 0.0], "range_without_RPBE": [0.0, 0.0, 0.0]}}}, "in_rev-vdW-DF2": {"apart": {"MoOCl4*": "Mo to 2 B and 2 Mo; Cl to 1 B; Cl to 1 Mo (×2); O to 1 B"}, "along_the_path": {"before": {"eV_against_the_top_on_the_structures_mesh": 0.0, "parting_Mo1–Cl2_Å": 2.81, "bonded": "Mo to 2 B and 2 Mo; Cl to 1 B; Cl to 1 Mo (×2); O to 1 B"}, "top": {"eV_against_the_top_on_the_structures_mesh": 0.0, "parting_Mo1–Cl2_Å": 3.08, "bonded": "Mo to 2 B and 2 Mo; Cl to 1 B; Cl to 1 Mo (×2); O to 1 B"}, "after": {"eV_against_the_top_on_the_structures_mesh": -0.07, "parting_Mo1–Cl2_Å": 3.97, "bonded": "Mo to 2 B and 2 Mo; Cl to 1 B; Cl to 1 Mo (×2); O to 1 B"}}, "at_the_top": {"bonds_to_the_slab_Å": {"Mo1–B(l)": [2.17, 2.63], "Mo1–Mo(s)": [2.83, 3.33], "Cl2–B(l)": [1.86], "Cl3–Mo(s)": [2.53], "Cl5–Mo(s)": [2.39], "O6–B(l)": [1.4]}, "own_bonds_Å": {"Mo1–Cl3": 2.33, "Mo1–Cl4": 2.32, "Mo1–Cl5": 2.49, "Mo1–O6": 1.89}, "bader_charge_e": -1.6, "bader_charges_e": {"Mo1": 1.63, "Cl2": -0.58, "Cl3": -0.47, "Cl4": -0.47, "Cl5": -0.49, "O6": -1.22}, "work_function_eV": {"the_layer_alone": 5.0, "with_it": 5.75}, "wavenumbers_cm-1": "25i 54 63 92 100 108 130 157 173 214 220 292 301 323 331 363 479 746", "structure_Å": "Mo1 0.00 0.00 2.09; Cl2 1.51 -2.65 2.57; Cl3 -1.47 1.80 1.99; Cl4 -0.28 -0.26 4.38; Cl5 2.07 1.23 2.74; O6 -1.32 -1.31 1.74; Mo(s) -0.70 2.08 -0.40; Mo(s) 1.94 1.12 0.36; B(l) 0.16 0.07 -0.53; B(l) 1.11 -0.90 0.46; B(l) 1.50 -2.59 0.71; B(l) -1.71 -1.86 0.52"}}, "doubts": ["Some of these results are doubtful; see the notes after them."], "notes_on_the_results": {"doubts": ["On PET-MAD 16 of 112 starts of MoOCl4* broke up, so it may split as it lands. Its state is only the lowest that stayed whole.", "On PET-MAD 50 of 64 starts of MoOCl4* on the clean face broke up, so it may split as it lands. Its state is only the lowest that stayed whole."]}, "run_times": ["a search for a fragment's layers with the learned potential PET-MAD (92 atoms): 2,033 s on 16 vCPUs (AMD EPYC).", "anneals by molecular dynamics, and relaxations with a learned potential, and not DFT (84 atoms): 122 s on one shared H100.", "relaxations with a learned potential, and not DFT (84 atoms): 2 s on one shared H100.", "rev-vdW-DF2 relaxation of a slab in our DFT code, 5 runs (84 atoms): 94 to 237 s each on 16 vCPUs (AMD EPYC, Intel Xeon).", "rev-vdW-DF2 single point on a slab in our DFT code, with a search for lower electronic states, 4 runs (84 to 90 atoms): 67 to 722 s each on 16 vCPUs (Intel Xeon).", "a search for a fragment's poses with the learned potential PET-MAD (90 atoms): 1,450 s on 16 vCPUs (Intel Xeon).", "a search for a step's saddles with the learned potential PET-MAD (90 atoms): 928 s on 16 vCPUs (AMD EPYC).", "rev-vdW-DF2 search for a saddle and its ends in our DFT code, with the learned potential PET-MAD choosing the steps (90 atoms): 657 s on 16 vCPUs (AMD EPYC).", "r²SCAN+rVV10 single point on a slab in our DFT code, with a search for lower electronic states, 2 runs (84 to 90 atoms): 237 to 250 s each on 16 vCPUs (AMD EPYC).", "optB88-vdW single point on a slab in our DFT code, with a search for lower electronic states, 2 runs (84 to 90 atoms): 96 to 102 s each on 16 vCPUs (AMD EPYC, Intel Xeon).", "RPBE single point on a slab in our DFT code, with a search for lower electronic states, 2 runs (84 to 90 atoms): 118 to 183 s each on 16 vCPUs (Intel Xeon).", "rev-vdW-DF2 force constants of an adsorbate by finite differences in our DFT code (90 atoms): 546 s on 16 vCPUs (AMD EPYC)."]}